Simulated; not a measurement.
{"formula": "ThFe5P3", "space_group": "Pnma", "property": "magnetic ground state among collinear orders", "method": {"name": "r²SCAN", "program": "dft", "known_error": "On metals of V to Ni other than oxides and halides in our tests, it told rightly whether a magnet has a net moment or is an antiferromagnet in 82 of 96, made strong magnets' net moments 14% too large on average, and gave moments to 13 of 22 that have no magnetic order. Its competing phases and elements may have used any of our builds. Put on one zero, their energies agreed within 0.13 meV per atom in nine of ten, but about one magnetic run in fifty ended in another state."}, "notes": ["The moments are spins alone, and a site's is that within a sphere whose radius is about 0.4 of its atom's shortest bond.", "A label such as Fe1 counts that element's sites, in the structure's order.", "The values with spin–orbit coupling rest on a further run, with no atom moved and the spins started along c. All the others leave it out.", "Moments that are too large can reverse the polarisation's sign, as they do in iron.", "r²SCAN puts the magnetic metals Cr, Fe and Co too low in energy beside many of their compounds, so one that has been made can seem unstable, most of all where that element is among its competing phases.", "In our tests r²SCAN made most magnetic metals' net moments too large, a few by over half. A weak moment can be several times too large, and even a large one may not be real."], "caution": "Some of these results are doubtful; see the notes after them.", "values": {"magnetic_order": "ferromagnetic", "kind_of_order_is_decided_in_this_method": false, "net_moment_μB_per_formula_unit": 11.94, "magnetisation_T": 1.12, "site_moments_μB": {"Th": -0.14, "Fe1": 2.5, "Fe2": 2.68, "Fe3": 2.39, "Fe4": 2.59, "Fe5": 2.45}, "spin_polarisation_at_fermi_level_percent": -36, "with_spin_orbit": {"sizes_of_spin_moments_μB": {"Fe": {"from": 2.38, "to": 2.68}}, "net_spin_moment_μB_per_formula_unit": 11.93}, "without_it_on_the_same_k_points": {"sizes_of_spin_moments_μB": {"Fe": {"from": 2.39, "to": 2.68}}, "net_spin_moment_μB_per_formula_unit": 11.95}, "list_of_orders": [{"order": "parallel spins", "energy_meV_per_magnetic_atom": 0}, {"order": "spins opposed in none of the Fe3–Fe3 pairs at 2.50 Å, none of the Fe3–Fe4 pairs at 2.52 Å, none of the Fe2–Fe3 pairs at 2.54 Å, none of the Fe1–Fe5 pairs at 2.58 Å and all of the Fe4–Fe5 pairs at 2.98 Å", "energy_meV_per_magnetic_atom": 31}, {"order": "spins opposed in none of the Fe3–Fe3 pairs at 2.50 Å, none of the Fe3–Fe4 pairs at 2.52 Å, none of the Fe2–Fe3 pairs at 2.54 Å, all of the Fe1–Fe5 pairs at 2.58 Å and all of the Fe4–Fe5 pairs at 2.98 Å", "energy_meV_per_magnetic_atom": 36}, {"order": "spins opposed in all of the Fe3–Fe3 pairs at 2.50 Å, none of the Fe3–Fe4 pairs at 2.52 Å, none of the Fe2–Fe3 pairs at 2.54 Å, none of the Fe1–Fe5 pairs at 2.58 Å and none of the Fe4–Fe5 pairs at 2.98 Å", "energy_meV_per_magnetic_atom": 69}]}, "structure": {"cell": {"a": 11.894, "b": 3.879, "c": 10.746}, "sites": [["Th", "4c", 0.2025, 0.25, 0.0979], ["Fe", "4c", 0.1959, 0.25, 0.8069], ["Fe", "4c", 0.1771, 0.25, 0.3917], ["Fe", "4c", 0.4374, 0.25, 0.9767], ["Fe", "4c", 0.4776, 0.25, 0.2071], ["Fe", "4c", 0.5028, 0.25, 0.5837], ["P", "4c", 0.1158, 0.25, 0.6041], ["P", "4c", 0.3899, 0.25, 0.7706], ["P", "4c", 0.3835, 0.25, 0.4071]], "relaxed_in": "r²SCAN", "starting_structure": "a calculated one from the Materials Project"}, "ground_state": {"method": "r²SCAN", "program": "dft", "energy_above_hull_meV_per_atom": 63}, "notes_on_the_results": {"notes": ["By their coarse meshes of k-points, the list's energies can be several meV off.", "The polarisation is averaged over about 0.1 eV, and is negative since it favours the minority spin.", "The crystal's relaxation moved far from the starting structure.", "The magnetic order is undecided, since the lowest states are too close to rank with confidence. One of them has opposed spins and no net moment, and the values are for another.", "This is the lowest state found from 115 collinear starts. The list's distances and energies, per Fe, are from rougher runs with fewer k-points, on one structure close to the final one. With the two compared states relaxed and with the full k-points, the best other state (spins opposed in all of the Fe3–Fe3 pairs at 2.50 Å, none of Fe3–Fe4 at 2.52 Å, none of Fe2–Fe3 at 2.54 Å, none of Fe1–Fe5 at 2.58 Å and none of Fe4–Fe5 at 2.98 Å) lies 2.2 meV per Fe higher. The list leaves out further states, from +83 up.", "The best other state has relaxed into a structure that differs from the ground state's by a strain of up to 1.6% and shifts of up to 0.25 Å. A start with parallel spins that is relaxed from there reaches no clearly lower form."]}}